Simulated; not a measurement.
{"formula": "NaCoO2", "space_group": "P6_3/mmc", "property": "band gap", "method": {"name": "HSE06, without phonons or spin–orbit coupling, but for the values that name the coupling", "program": "dft", "known_error": "In our tests on eight compounds of Cr, Fe, Co or Ni without moments, HSE06's gap was always wider than the measured one, by 0.5 to 2.3 eV, about as much as it lay above plain r²SCAN's."}, "notes": ["If this gap lies between the filled and the empty d levels of Co, HSE06 may overstate it, since in pyrite it sets such levels over 1 eV farther apart than GW does (Zhang and Jiang, 2021, Front. Chem. 9, 747972).", "HSE06's band edges were sought on its k-mesh, at points where the ground state's bands lie at or near their edges, and where its own levels pointed to a narrower gap. So a place that symmetry doesn't fix is usually taken from those bands, and is only rough.", "Coordinates of k are in the reciprocal axes of the conventional cell.", "The remaining notes are on the crystal's structure and ground state.", "A real form can lie above another if it is made at high pressure or temperature. DFT can also misrank two forms, as r²SCAN puts rutile above anatase, and hcp Co above bcc."], "structure": {"cell": {"a": 2.874, "c": 10.458}, "sites": [["Na", "2c", "1/3", "2/3", 0.25], ["Co", "2a", 0, 0, 0], ["O", "4f", "1/3", "2/3", 0.5951]], "relaxed_in": "r²SCAN+U (U = 2.3 eV on Co)", "starting_structure": "a calculated one from the Materials Project"}, "values": {"band_gap_eV": 4.04, "gap_type": "indirect", "valence_top_at": "near k = (0.15, 0, 0)", "conduction_bottom_at": "near k = (0.25, 0, 0)", "least_direct_gap_eV": 4.15, "least_direct_gap_at": "near k = (0.23, 0, 0)", "band_gap_with_spin_orbit_eV": 4.04}, "ground_state": {"method": "r²SCAN+U", "program": "dft", "energy_above_hull_meV_per_atom": 13, "band_gap_eV": 2.71, "magnetic_order": "none"}, "notes_on_the_results": {"notes": ["At their nearest, the two edges' k-points lie 0.24 Å⁻¹ apart.", "Spin–orbit coupling doesn't change the gap in r²SCAN on this structure, and so is taken not to change HSE06's.", "The remaining notes are on the crystal's structure and ground state.", "The crystal lies 13 meV per atom above another structure of this formula, one from the Materials Project in space group R-3m."]}, "run_times": {"this_property": ["HSE06 single point with band energies (8 atoms, 192 k-points, bands at 6 k-points): 16 s on 16 vCPUs (AMD EPYC).", "r²SCAN single point, 2 runs (8 atoms): 5 s (192 k-points) and 8 s (676 k-points) on 4 vCPUs (AMD EPYC).", "r²SCAN single point with band energies, 2 runs (8 atoms, 192 k-points): 7 s (bands at 80 k-points) and 7 s (bands at 39 k-points) on 4 vCPUs (AMD EPYC).", "r²SCAN+SOC single point with band energies (8 atoms, 192 k-points, with a search for the band edges over many further k-points): 6 s on 16 vCPUs (AMD EPYC).", "Together these used 7.7 vCPU-minutes.", "Of these, the runs added for a hybrid functional (methods run: HSE06) used 4.3 vCPU-minutes.", "Of these, the runs added for a study of the band edges with spin–orbit coupling (methods run: r²SCAN, r²SCAN+SOC) used 3.4 vCPU-minutes.", "A calculation may also rest on runs that weren't added for it."]}}